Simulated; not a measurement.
{"step": "Zn(C2H5)2* + WBr5* → Zn(C2H5)2Br* + WBr4*", "face": "W(110)", "about": "Part of a network of reactions for the thermal atomic layer deposition of W on itself. The slab was cut from the crystal at rev-vdW-DF2's lattice (a = 3.172 Å), and is 6.7 Å thick, with its lowest 50% of atoms held. In rev-vdW-DF2's tests of this slab with Cl, CO and an adatom, a finer k-mesh than the energies' moved an energy of adsorption by up to 0.04 eV (2.1%), a wider cell (where the site was the same) by 0.010 eV (0.5%), and more held layers by 0.02 eV (0.8%), where the percentages are of those energies' mean size.", "method": "Plane-wave PAW DFT in our DFT code. rev-vdW-DF2 made the structures and vibrations, from starts that learned potentials proposed, and r²SCAN+rVV10, optB88-vdW and RPBE are single points on those structures. optB88-vdW is close kin to rev-vdW-DF2, so their agreement shows little, and RPBE has no dispersion, so it binds large fragments too weakly. A star marks what is adsorbed. Each fragment is alone in its cell on a clean face, where a film that grows is crowded and rough. Energies are electronic, with no zero-point energy unless they say so. The slab is W64, with its lowest 32 atoms held, in a cell of 1.14 nm² by 25 Å, with a dipole correction. Its k-mesh is 3×3 for structures and 3×3 for energies, which are extrapolated from a Gaussian smearing of 0.2 eV. Each energy had a search for lower electronic states. rev-vdW-DF2's also tested for a magnet, and the other methods have spin only where it found one. Reactants and products are each at their lowest found, and apart, from runs that aren't among those timed here. For a metal complex that any cycle doses, a whole silane, H2, O2, O3 and N2O, that is only among the forms in which it lands from the gas.", "search": "The learned potential PET-MAD began 36 scans and 80 guesses with the bonds half made, and refined the lowest.", "known_errors": ["Against 9 binding energies of H, O and small molecules on Ru, Rh and Ir, derived from measurements, the mean absolute error was 0.33 eV (29% of the mean size) in rev-vdW-DF2, 0.49 (43%) in r²SCAN+rVV10, 0.33 (29%) in optB88-vdW and 0.29 (25%) in RPBE. In rev-vdW-DF2, all of them were too strong. RPBE's error is mostly that of NH₃ and two alkanes, which it binds too weakly or not at all. In rev-vdW-DF2, 7 differences between them of over 0.2 eV (0.61 on average) were 25% off, and 100% had the right sign. So rev-vdW-DF2 missed our pass mark (0.2 eV and 25%, with differences under 50% off and 85% right in sign). Trends between faces are barely tested. No measured case had a halogen, a precursor or a large ligand, or was on Mo or a compound.", "In all 26 whole reactions that were checked against tabulated enthalpies (of metal halides, carbonyls and RuO₄), all four methods put the way from the gaseous precursor to the film too far uphill, by a mean 1.6 to 1.9 eV a molecule (47% to 57% of the mean size). Their spread doesn't show this error, and how it's shared among the steps is unknown.", "A random 162 steps were searched again on PET-MAD alone, about three times as hard and from another seed. In rev-vdW-DF2 its top was over 0.1 eV lower (about 14% of a typical barrier) in 24, and that much higher in 11. Only 10 of the lower ones were converged saddles that lead to the products, and those were at most 0.5 eV lower.", "As a test of the program alone, VASP made r²SCAN+rVV10 single points on the same structures for 1099 steps of smaller fragments without spin. Its barriers differed from our DFT code's by a mean 0.004 eV (0.6% of their mean size), and by at most 0.03."], "outcome": "Its barrier is unknown, which doesn't show that the step is slow. The search with the potential found no path from these reactants to these products.", "notes": ["Zn(C2H5)2Br* has no energy, as it relaxed to Zn(C2H5)* + C2H5* + Br*."], "run_times": ["a search for a fragment's poses with the learned potential PET-MAD (115 atoms): 1,599 s on 16 vCPUs (AMD EPYC).", "a search for a step's saddles with the learned potential PET-MAD (121 atoms): 3,405 s on 16 vCPUs (Intel Xeon)."]}